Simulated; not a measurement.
{"material": "Nb(110) on Ta-ended Ta₂AlC(0001) (211 MAX structure)", "family": "metal films on ceramics with which they would react", "design": {"metal": "Nb(110)", "substrate": "Ta2AlC(0001):Ta"}, "interface": "Nb(110) on Ta-ended Ta₂AlC(0001) (211 MAX structure)", "metal_structure": "bcc", "model": "A clean film on a clean face, at 0 K. It is strained to a common cell with at least six of its atoms to a layer, and never to a smaller one or a multiple of that, even where the two lattices match, so it usually meets the face at many different sites. The work of adhesion is the work to part them, or twice the metal's surface energy if that is less. The contact angle follows from it by the Young–Dupré equation.", "method": "r²SCAN+rVV10 with PAW at 450 eV, in the DFT code. The learned potential PET-MAD searched for the face's reconstruction and the film's placing, and DFT relaxed the lowest that it found, with the ceramic's lower half held and the film's outer layers rigid. There is no dipole correction. Each material's crystal and surface energy, and an insulator's band edges, were calculated once beforehand, and aren't among this design's timed runs.", "check_against_measurements": {"summary": "This method failed its check. On 45 pairs that would react, changes in the work of adhesion were 1.3 J/m² from those of liquid drops, mostly read at second hand, where 0.45 was allowed and predicting none gives 0.94. Under half of the large changes had the right sign. The drops' works were divided by 0.78, for temperature. A real drop lies on the products of its reaction, while this film lies on the unreacted crystal. The angle was not scored, and the height and any barrier are unchecked.", "properties": {}}, "warnings": ["This face's ending names its highest atoms, or an ionic crystal's highest cation, which needn't make up its whole outer plane."], "work_of_adhesion_J_per_m2": 4.96, "work_to_part_J_per_m2": 5.53, "work_to_part_before_sides_relax_J_per_m2": 5.67, "work_to_part_by_PET_MAD_J_per_m2": 5.0, "given_back_as_sides_relax_J_per_m2": {"film": 0.07, "ceramic": 0.07}, "contact_angle_degrees": 0, "metal_surface_energy_J_per_m2": 2.48, "ceramic_surface_energy_mean_of_both_faces_J_per_m2": 2.78, "first_layer_above_highest_ceramic_atom_angstrom": 2.45, "first_layer_to_nearest_ceramic_atom": {"Nb–Al": {"least_angstrom": 7.34, "mean_angstrom": 7.36, "film_atoms": 11, "film_atoms_near_the_least": 11, "near_means_within_angstrom": 0.35}, "Nb–Ta": {"least_angstrom": 2.84, "mean_angstrom": 2.88, "film_atoms": 11, "film_atoms_near_the_least": 11, "near_means_within_angstrom": 0.35}, "Nb–C": {"least_angstrom": 3.79, "mean_angstrom": 3.88, "film_atoms": 11, "film_atoms_near_the_least": 11, "near_means_within_angstrom": 0.35}}, "in_the_top_angstrom_of_a_cell_of_the_bare_face": "1 Ta", "area_angstrom2": 81.6, "film_principal_strains": [-0.0074, -0.0274], "angle_as_laid_between_film_shortest_in_plane_bond_and_face_shortest_repeat_degrees": 0.0, "k_mesh": [5, 2, 1], "crystals": ["Ta₂AlC is indexed in P63/mmc, with a = 3.069 Å, c = 13.909 Å, as DFT relaxed it. It started from the Materials Project's entry mp-1025441, which PET-MAD relaxed first."], "structure_relaxed_by_PET_MAD": {"cell_angstrom": [[-0.0, 5.315, 0.0], [-15.343, 0.0, 0.0], [0.0, 0.0, 32.441]], "elements": ["Al", "Al", "Al", "Al", "Al", "Al", "Al", "Al", "Al", "Al", "Ta", "Ta", "Ta", "Ta", "Ta", "Ta", "Ta", "Ta", "Ta", "Ta", "C", "C", "C", "C", "C", "C", "C", "C", "C", "C", "Ta", "Ta", "Ta", "Ta", "Ta", "Ta", "Ta", "Ta", "Ta", "Ta", "Al", "Al", "Al", "Al", "Al", "Al", "Al", "Al", "Al", "Al", "Ta", "Ta", "Ta", "Ta", "Ta", "Ta", "Ta", "Ta", "Ta", "Ta", "C", "C", "C", "C", "C", "C", "C", "C", "C", "C", "Ta", "Ta", "Ta", "Ta", "Ta", "Ta", "Ta", "Ta", "Ta", "Ta", "Nb", "Nb", "Nb", "Nb", "Nb", "Nb", "Nb", "Nb", "Nb", "Nb", "Nb", "Nb", "Nb", "Nb", "Nb", "Nb", "Nb", "Nb", "Nb", "Nb", "Nb", "Nb", "Nb", "Nb", "Nb", "Nb", "Nb", "Nb", "Nb", "Nb", "Nb", "Nb", "Nb", "Nb", "Nb", "Nb", "Nb", "Nb", "Nb", "Nb", "Nb", "Nb", "Nb", "Nb"], "positions_angstrom": [[-12.277, 1.773, 5.5], [-13.812, 4.431, 5.5], [-9.209, 1.773, 5.5], [-10.743, 4.431, 5.5], [-6.14, 1.773, 5.5], [-7.674, 4.431, 5.5], [-3.071, 1.773, 5.5], [-4.606, 4.431, 5.5], [-0.003, 1.773, 5.5], [-1.537, 4.431, 5.5], [-10.746, 0.889, 7.719], [-12.28, 3.547, 7.719], [-7.677, 0.889, 7.719], [-9.212, 3.547, 7.719], [-4.609, 0.889, 7.719], [-6.143, 3.547, 7.719], [-1.54, 0.889, 7.719], [-3.074, 3.547, 7.719], [-13.815, 0.889, 7.719], [-0.006, 3.547, 7.719], [-12.278, 0.002, 8.976], [-13.812, 2.659, 8.976], [-9.209, 0.002, 8.976], [-10.743, 2.659, 8.976], [-6.14, 0.002, 8.976], [-7.675, 2.659, 8.976], [-3.072, 0.002, 8.976], [-4.606, 2.659, 8.976], [-0.003, 0.002, 8.976], [-1.537, 2.659, 8.976], [-12.275, 1.772, 10.237], [-13.809, 4.429, 10.237], [-9.206, 1.772, 10.237], [-10.74, 4.429, 10.237], [-6.137, 1.772, 10.237], [-7.672, 4.429, 10.237], [-3.069, 1.772, 10.237], [-4.603, 4.429, 10.237], [-0.0, 1.772, 10.237], [-1.534, 4.429, 10.237], [-10.764, 0.863, 12.489], [-12.293, 3.521, 12.495], [-7.68, 0.88, 12.475], [-9.226, 3.528, 12.481], [-4.591, 0.898, 12.475], [-6.134, 3.548, 12.473], [-1.525, 0.898, 12.489], [-3.054, 3.558, 12.482], [-13.819, 0.874, 12.496], [-0.001, 3.545, 12.494], [-12.285, 1.731, 14.753], [-13.812, 4.405, 14.757], [-9.218, 1.742, 14.718], [-10.754, 4.388, 14.738], [-6.139, 1.784, 14.702], [-7.679, 4.42, 14.704], [-3.064, 1.806, 14.726], [-4.601, 4.457, 14.71], [-15.34, 1.776, 14.756], [-1.529, 4.457, 14.745], [-12.269, 5.267, 16.041], [-13.808, 2.646, 16.035], [-9.196, 5.269, 15.989], [-10.729, 2.598, 16.02], [-6.133, 5.32, 15.954], [-7.664, 2.636, 15.964], [-3.07, 5.358, 15.974], [-4.602, 2.687, 15.959], [-15.344, 5.34, 16.014], [-1.538, 2.701, 15.991], [-10.694, 0.802, 17.281], [-12.234, 3.469, 17.292], [-7.646, 0.856, 17.24], [-9.164, 3.48, 17.259], [-4.618, 0.927, 17.238], [-6.132, 3.55, 17.233], [-1.561, 0.96, 17.267], [-3.096, 3.612, 17.253], [-13.791, 0.865, 17.281], [-15.355, 3.584, 17.274], [-3.978, 7.75, 19.724], [-2.605, 5.306, 19.764], [-1.236, 8.24, 19.802], [-6.761, 7.447, 19.696], [-5.361, 4.928, 19.7], [-9.566, 7.143, 19.73], [-8.163, 4.651, 19.707], [-12.37, 6.645, 19.768], [-10.96, 9.584, 19.765], [-15.193, 5.938, 19.785], [-13.789, 8.969, 19.756], [-3.287, 9.327, 22.178], [-1.888, 6.912, 22.195], [-0.488, 4.519, 22.211], [-6.071, 8.884, 22.157], [-4.681, 6.441, 22.164], [-8.853, 8.46, 22.16], [-7.46, 6.017, 22.155], [-11.65, 7.986, 22.19], [-10.249, 5.576, 22.173], [-14.437, 7.452, 22.215], [-13.047, 5.066, 22.206], [-3.974, 7.936, 24.611], [-2.58, 5.52, 24.611], [-1.185, 8.42, 24.611], [-6.764, 7.453, 24.611], [-5.369, 5.037, 24.611], [-9.554, 6.97, 24.611], [-8.159, 4.554, 24.611], [-12.344, 6.487, 24.611], [-10.949, 9.386, 24.611], [-15.133, 6.004, 24.611], [-13.738, 8.903, 24.611], [-3.277, 9.386, 26.942], [-1.882, 6.97, 26.942], [-0.487, 4.554, 26.942], [-6.067, 8.903, 26.942], [-4.672, 6.487, 26.942], [-8.856, 8.42, 26.942], [-7.462, 6.004, 26.942], [-11.646, 7.936, 26.942], [-10.251, 5.52, 26.942], [-14.436, 7.453, 26.942], [-13.041, 5.037, 26.942]]}, "structure_relaxed_by_DFT": {"cell_angstrom": [[-0.0, 5.315, 0.0], [-15.343, 0.0, 0.0], [0.0, 0.0, 32.441]], "elements": ["Al", "Al", "Al", "Al", "Al", "Al", "Al", "Al", "Al", "Al", "Ta", "Ta", "Ta", "Ta", "Ta", "Ta", "Ta", "Ta", "Ta", "Ta", "C", "C", "C", "C", "C", "C", "C", "C", "C", "C", "Ta", "Ta", "Ta", "Ta", "Ta", "Ta", "Ta", "Ta", "Ta", "Ta", "Al", "Al", "Al", "Al", "Al", "Al", "Al", "Al", "Al", "Al", "Ta", "Ta", "Ta", "Ta", "Ta", "Ta", "Ta", "Ta", "Ta", "Ta", "C", "C", "C", "C", "C", "C", "C", "C", "C", "C", "Ta", "Ta", "Ta", "Ta", "Ta", "Ta", "Ta", "Ta", "Ta", "Ta", "Nb", "Nb", "Nb", "Nb", "Nb", "Nb", "Nb", "Nb", "Nb", "Nb", "Nb", "Nb", "Nb", "Nb", "Nb", "Nb", "Nb", "Nb", "Nb", "Nb", "Nb", "Nb", "Nb", "Nb", "Nb", "Nb", "Nb", "Nb", "Nb", "Nb", "Nb", "Nb", "Nb", "Nb", "Nb", "Nb", "Nb", "Nb", "Nb", "Nb", "Nb", "Nb", "Nb", "Nb"], "positions_angstrom": [[-12.277, 1.773, 5.5], [-13.812, 4.431, 5.5], [-9.209, 1.773, 5.5], [-10.743, 4.431, 5.5], [-6.14, 1.773, 5.5], [-7.674, 4.431, 5.5], [-3.071, 1.773, 5.5], [-4.606, 4.431, 5.5], [-0.003, 1.773, 5.5], [-1.537, 4.431, 5.5], [-10.746, 0.889, 7.719], [-12.28, 3.547, 7.719], [-7.677, 0.889, 7.719], [-9.212, 3.547, 7.719], [-4.609, 0.889, 7.719], [-6.143, 3.547, 7.719], [-1.54, 0.889, 7.719], [-3.074, 3.547, 7.719], [-13.815, 0.889, 7.719], [-0.006, 3.547, 7.719], [-12.278, 0.002, 8.976], [-13.812, 2.659, 8.976], [-9.209, 0.002, 8.976], [-10.743, 2.659, 8.976], [-6.14, 0.002, 8.976], [-7.675, 2.659, 8.976], [-3.072, 0.002, 8.976], [-4.606, 2.659, 8.976], [-0.003, 0.002, 8.976], [-1.537, 2.659, 8.976], [-12.275, 1.772, 10.237], [-13.809, 4.429, 10.237], [-9.206, 1.772, 10.237], [-10.74, 4.429, 10.237], [-6.137, 1.772, 10.237], [-7.672, 4.429, 10.237], [-3.069, 1.772, 10.237], [-4.603, 4.429, 10.237], [0.0, 1.772, 10.237], [-1.534, 4.429, 10.237], [-10.748, 0.871, 12.455], [-12.282, 3.531, 12.458], [-7.674, 0.878, 12.448], [-9.212, 3.53, 12.451], [-4.595, 0.893, 12.448], [-6.133, 3.544, 12.447], [-1.533, 0.895, 12.455], [-3.063, 3.553, 12.452], [-13.813, 0.882, 12.459], [-0.002, 3.549, 12.457], [-12.282, 1.74, 14.682], [-13.818, 4.412, 14.687], [-9.208, 1.744, 14.665], [-10.745, 4.394, 14.674], [-6.139, 1.775, 14.664], [-7.673, 4.415, 14.661], [-3.072, 1.798, 14.684], [-4.605, 4.448, 14.673], [-15.35, 1.776, 14.689], [-1.54, 4.45, 14.69], [-12.271, 5.279, 15.948], [-13.811, 2.65, 15.95], [-9.202, 5.276, 15.93], [-10.735, 2.61, 15.942], [-6.141, 5.318, 15.915], [-7.671, 2.638, 15.919], [-3.076, 5.352, 15.93], [-4.61, 2.682, 15.919], [-15.351, 5.338, 15.946], [-1.542, 2.696, 15.941], [-10.71, 0.821, 17.199], [-12.244, 3.494, 17.203], [-7.664, 0.858, 17.188], [-9.184, 3.49, 17.195], [-4.629, 0.924, 17.192], [-6.148, 3.548, 17.187], [-1.553, 0.953, 17.203], [-3.101, 3.606, 17.199], [-13.785, 0.874, 17.204], [-15.338, 3.579, 17.21], [-3.98, 7.758, 19.666], [-2.608, 5.347, 19.698], [-1.249, 8.332, 19.712], [-6.744, 7.43, 19.644], [-5.361, 4.921, 19.646], [-9.515, 7.108, 19.66], [-8.129, 4.626, 19.653], [-12.318, 6.637, 19.65], [-10.905, 9.548, 19.658], [-15.194, 6.042, 19.666], [-13.762, 9.018, 19.647], [-3.246, 9.317, 22.054], [-1.84, 6.895, 22.078], [-0.452, 4.508, 22.1], [-6.061, 8.878, 22.034], [-4.658, 6.438, 22.037], [-8.861, 8.462, 22.047], [-7.461, 6.012, 22.039], [-11.647, 7.999, 22.07], [-10.256, 5.584, 22.059], [-14.413, 7.456, 22.095], [-13.034, 5.077, 22.081], [-3.955, 7.93, 24.445], [-2.56, 5.514, 24.445], [-1.165, 8.413, 24.445], [-6.745, 7.447, 24.445], [-5.35, 5.031, 24.445], [-9.534, 6.964, 24.445], [-8.14, 4.548, 24.445], [-12.324, 6.481, 24.445], [-10.929, 9.38, 24.445], [-15.114, 5.998, 24.445], [-13.719, 8.897, 24.445], [-3.258, 9.38, 26.775], [-1.863, 6.964, 26.775], [-0.468, 4.548, 26.775], [-6.047, 8.897, 26.775], [-4.653, 6.481, 26.775], [-8.837, 8.414, 26.775], [-7.442, 5.998, 26.775], [-11.627, 7.93, 26.775], [-10.232, 5.514, 26.775], [-14.416, 7.447, 26.775], [-13.022, 5.031, 26.775]]}, "work_of_adhesion_is_capped": "The calculated work to part is larger than the metal's own work of cohesion, so the work of adhesion is the latter. The work to part is the interface's, and a margin of under about 0.1 J/m² doesn't settle which would break first.", "notes_on_the_results": {"warnings": ["By PET-MAD's energies of known phases, these two would react, by 0.12 eV an atom. This is their contact before any new phase has grown."]}, "run_times": ["search of a film's placings with PET-MAD (124 atoms): 52 s on 16 vCPUs (AMD EPYC).", "r²SCAN+rVV10 relaxation of a slab, 5 runs (44 to 124 atoms): 40 to 722 s each on 16 vCPUs (Intel Xeon)."]}